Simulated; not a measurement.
{"formula": "Ti6V7", "space_group": "R-3m", "property": "magnetic ground state among collinear orders", "method": {"name": "r²SCAN", "program": "dft", "known_error": "On metals of V to Ni other than oxides and halides in our tests, it told rightly whether a magnet has a net moment or is an antiferromagnet in 82 of 96, made strong magnets' net moments 14% too large on average, and gave moments to 13 of 22 that have no magnetic order. Its competing phases and elements may have used any of our builds. Put on one zero, their energies agreed within 0.13 meV per atom in nine of ten, but about one magnetic run in fifty ended in another state."}, "caution": "Some of these results are doubtful; see the notes after them.", "structure": {"cell": {"a": 4.922, "c": 28.109}, "sites": [["Ti", "6c", 0, 0, 0.1665], ["Ti", "6c", 0, 0, 0.3512], ["Ti", "6c", 0, 0, 0.4573], ["V", "3a", 0, 0, 0], ["V", "18h", 0.1651, 0.8349, 0.7413]], "relaxed_in": "r²SCAN", "starting_structure": "a calculated one from the Open Quantum Materials Database"}, "values": {"magnetic_order": "none", "kind_of_order_is_decided_in_this_method": true, "net_moment_μB_per_formula_unit": 0.0}, "ground_state": {"method": "r²SCAN", "program": "dft", "energy_above_hull_meV_per_atom": 121}, "notes_on_the_results": {"notes": ["Weak moments appear on a coarse mesh of k-points, but not on the finest. That is from parallel spins. Another start keeps up to 0.22 μB on an atom in its final run, but isn't counted as lower."]}}